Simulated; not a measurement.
{"formula": "Tm5Os4Ge10", "space_group": "P4/mbm", "property": "electric field gradients and quadrupole couplings", "method": {"name": "r²SCAN", "program": "our DFT code", "known_error": "These runs use's own PAW data, which differ from the ground state's."}, "notes": ["The gradients are for atoms at rest. Vzz is the tensor's principal value of largest size. A coupling is the size of eQVzz/h, for the isotope's tabulated quadrupole moment Q (Stone, IAEA, INDC(NDS)-0833, 2021). A site's number counts its element's sites in the structure's order.", "Spin–orbit coupling is left out, which can move the gradients at and beside Os. In our tests it moved some heavy elements' by next to nothing, and Bi's in Bi₂Se₃ by over half.", "We haven't compared a gradient at Os with measurement, so the known error doesn't cover it.", "In our tests on five metals of lanthanides with 4f in the core, each relaxed in both codes, our DFT code's and VASP's gradients at atoms other than the lanthanide and Pt differed by up to a quarter, and small ones and their asymmetries by more.", "Any hyperfine field from the 4f moments of Tm is left out.", "The remaining notes are on the crystal's structure and ground state.", "Tm is calculated as trivalent, with its 4f electrons held in the core, so their moment and levels are left out. Its PAW file is pslibrary's, regenerated with an added f projector that was set by agreement with VASP.", "The ground state's values with spin–orbit coupling are our DFT code's without it, plus the changes that VASP finds in r²SCAN, since our DFT code can't add it with our PAW files that hold 4f electrons in the core."], "caution": "Some of these results are doubtful; see the notes after them.", "values": {"sites": {"Tm1": {"Vzz_1e21_V_per_m2": null}, "Tm2": {"Vzz_1e21_V_per_m2": null}, "Tm3": {"Vzz_1e21_V_per_m2": null}, "Os": {"Vzz_1e21_V_per_m2": -10.1, "asymmetry": 0.52, "Vzz_axis": "at right angles to c", "isotope": "189Os", "quadrupole_coupling_size_MHz": 209, "highest_NQR_line_MHz": 109}, "Ge1": {"Vzz_1e21_V_per_m2": -7.94, "asymmetry": 0.03, "isotope": "73Ge", "quadrupole_coupling_size_MHz": 37.6, "highest_NQR_line_MHz": 6.27}, "Ge2": {"Vzz_1e21_V_per_m2": -14.5, "asymmetry": 0.04, "isotope": "73Ge", "quadrupole_coupling_size_MHz": 68.8, "highest_NQR_line_MHz": 11.5}, "Ge3": {"Vzz_1e21_V_per_m2": 20.4, "asymmetry": 0.62, "isotope": "73Ge", "quadrupole_coupling_size_MHz": 96.7, "highest_NQR_line_MHz": 15.6}}}, "structure": {"cell": {"a": 12.951, "c": 4.255}, "sites": [["Tm", "2a", 0, 0, 0], ["Tm", "4h", 0.1181, 0.6181, 0.5], ["Tm", "4h", 0.328, 0.828, 0.5], ["Os", "8i", 0.0183, 0.2473, 0], ["Ge", "4g", 0.4324, 0.9324, 0], ["Ge", "8i", 0.165, 0.8008, 0], ["Ge", "8j", 0.0084, 0.1569, 0.5]], "relaxed_in": "r²SCAN", "starting_structure": "a calculated one from the Materials Project"}, "ground_state": {"method": "r²SCAN", "program": "our DFT code", "energy_above_hull_meV_per_atom": 7, "magnetic_order_without_4f_moments": "none"}, "notes_on_the_results": {"notes": ["In 10²¹ V/m², Vzz comes out as +9.47 (asymmetry 0.00) at Tm1, −11.5 (asymmetry 0.86) at Tm2 and +13.7 (asymmetry 0.09) at Tm3. That isn't given as a value, since the 4f electrons are frozen as a round shell, which leaves out their own gradient.", "By Löwdin's projections in our DFT code, Os's d orbitals hold 7.22 electrons, and dxy + dx²−y² − (dxz + dyz)/2 − dz² is 0.00, with z along the axis of Vzz. These counts move charge from anions to cations, so they compare only between sites with like neighbours, and to about 0.03 electron. A positive imbalance makes Vzz more positive, but uneven p orbitals, which aren't counted, often outweigh it.", "At Ge1, Ge2 and Ge3, a coarser mesh of k-points may change the gradient by up to a quarter, or by 0.04 × 10²¹ V/m² where it is small.", "Where the asymmetry is near 1, Vzz's sign and axis say little."]}, "run_times": {"this_property": ["Our DFT code, r²SCAN single point with electric field gradients (38 atoms, 144 k-points): 1.9 min on 4 vCPUs (Intel Xeon).", "Our DFT code, r²SCAN single point with electric field gradients on a coarser k-mesh as a check (38 atoms, 80 k-points): 2.8 min on 4 vCPUs (Intel Xeon).", "Our DFT code, r²SCAN single point (38 atoms, 126 k-points): 52 s on 16 vCPUs (AMD EPYC).", "Together these used 33 vCPU-minutes."]}}